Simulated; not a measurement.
{"formula": "BaCa2Sb2", "space_group": "P-3m1", "property": "surface energy and band edges", "of": {"face": "(0 0 0 1)", "termination": "Ca, with Sb at 0.94 Å beneath it as cut"}, "method": {"name": "r²SCAN+rVV10 on a slab, with HSE06 for the band edges that are marked so", "program": "dft", "known_error": "In our tests on ten faces, ionisation energies were on average 0.4 eV off in HSE06 and 0.8 in r²SCAN, and up to 1.1 and 1.7 too low (MgO), and seven faces' affinities 0.3 and 0.4 eV off on average, and up to 0.9 and 1.2; the surface energy is untested."}, "notes": ["The cut breaks 8.6 Ca–Sb (3.22 Å) bonds per nm², besides 13.0 Ca–Ca (3.76 Å) contacts, for the two new faces together.", "The slab is bare and stoichiometric. A learned potential (PET-OMat) chose its cut and starting positions, from which r²SCAN+rVV10 relaxed it, with its middle held. A reconstruction may have been missed.", "The values leave out spin–orbit coupling.", "The remaining notes are on the crystal's structure and ground state.", "The gap in r²SCAN+rVV10 is typically 20 to 30% too narrow, by our tests."], "structure": {"cell": {"a": 5.167, "c": 8.324}, "sites": [["Ba", "1a", 0, 0, 0], ["Ca", "2d", "1/3", "2/3", 0.3628], ["Sb", "2d", "1/3", "2/3", 0.7496]], "relaxed_in": "r²SCAN+rVV10", "starting_structure": "a calculated one, made by putting other elements into a structure from the Materials Project or the Crystallography Open Database and relaxing it with the learned potential PET-OMat", "slab": {"atoms": 15, "thickness_A": 25.0, "surface_cell": {"a": 5.17, "b": 5.17, "gamma": 120.0}}}, "values": {"surface_energy_J_per_m2": 0.59, "ionisation_energy_eV": 3.3, "electron_affinity_eV": 1.83, "ionisation_energy_hse06_eV": 3.38, "electron_affinity_hse06_eV": 1.64, "gap_at_face_eV": 1.47, "tensile_surface_stress_averaged_over_directions_N_per_m": 0.8, "outer_atoms_move_out_from_slab_middle_A": {"Ca": -0.06}}, "ground_state": {"method": "r²SCAN+rVV10", "program": "dft", "energy_above_hull_meV_per_atom": 0, "magnetic_order": "none"}, "run_times": {"this_property": ["The learned potential PET-OMat, first guess at the structure, which DFT may not use (5 atoms): 11 s on 4 vCPUs (AMD EPYC).", "The learned potential PET-OMat, screening and relaxations of candidate slabs, 3 runs (at most 128 atoms): from 17 s (1 face) to 3.9 min (12 faces) on 16 vCPUs (AMD EPYC), summing to 4.9 min.", "r²SCAN+rVV10 relaxation in a fixed cell, 5 runs (cell with vacuum): from 9 s (15 atoms, 16 k-points, 2 steps) to 44 s (50 atoms, 4 k-points, 4 steps) on 16 vCPUs (AMD EPYC), summing to 2.0 min.", "r²SCAN+rVV10 relaxation in a fixed cell (10 atoms, 16 k-points, cell with vacuum, 4 steps): 21 s on 4 vCPUs (AMD EPYC).", "r²SCAN+rVV10 single point, 5 runs (cell with vacuum): from 15 s (20 atoms, 16 k-points) to 28 s (50 atoms, 6 k-points) on 16 vCPUs (AMD EPYC), summing to 96 s.", "r²SCAN+rVV10 single point, 7 runs: from 6 s (5 atoms, 48 k-points) to 31 s (20 atoms, 9 k-points, cell with vacuum) on 4 vCPUs (AMD EPYC), summing to 1.7 min.", "r²SCAN+rVV10 single point with band energies, 3 runs (cell with vacuum): from 7 s (15 atoms, 16 k-points, bands at 12 k-points) to 85 s (50 atoms, 6 k-points, bands at 17 k-points) on 16 vCPUs (AMD EPYC), summing to 2.1 min.", "r²SCAN+rVV10 single point with band energies, 2 runs (5 atoms, bands at 1 k-point): 7 s (48 k-points) and 9 s (108 k-points) on 4 vCPUs (AMD EPYC).", "HSE06 single point with band energies (5 atoms, 108 k-points, bands at 2 k-points): 17 s on 16 vCPUs (AMD EPYC).", "HSE06 single point, 3 runs (cell with vacuum): from 12 s (10 atoms, 9 k-points) to 96 s (30 atoms, 4 k-points) on 16 vCPUs (AMD EPYC), summing to 2.5 min.", "Together these used 3.8 vCPU-hours.", "These runs were for 3 cuts of its faces together."]}}